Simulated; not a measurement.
{"formula": "LaAgAu", "space_group": "Pmma", "property": "optical response and colour of a metal", "method": {"name": "r²SCAN", "program": "dft", "known_error": "In our tests on 21 metals, its reflectance near 633 nm missed the measured one by 4 percentage points in the median, but by 19 to 28 in copper, TiN and AuAl₂, and in an earlier test by 38 in VN."}, "notes": ["The spectrum is that of independent particles, without local fields or spin–orbit coupling. The free electrons' damping isn't calculated, but taken as 0.1 eV. The transitions between bands are smeared by 0.1 eV, and their lifetimes, which would smooth peaks and dips, are left out.", "A reflectance is a flat surface's at normal incidence, and the colour is that of its mirror reflection in daylight. They and ε are means over polarisations. The film is free-standing and has that mean ε, and the sunlight is AM1.5G. The sphere is far smaller than the wavelength, and a value for a range is a mean over photon energy.", "r²SCAN puts the filled d bands of Ag and Au too high, so any transitions from them begin too low, in a true metal by some tenths of an eV. r²SCAN misplaces the f levels of La, so the transitions from or to them are unreliable.", "The lowest plasmon is taken as the first energy at which ε₁ rises through zero with an ε₂ under 2, or under 5 if that zero is sharp. The strongest peak of energy loss can lie far higher. Over 8 eV ε₁ often grazes zero, so the plasmon can be many eV wide, and another zero could have counted. Its energy hasn't been tested against measurement."], "caution": "The crystal's structure or ground state is in some doubt; see the notes after the results.", "structure": {"cell": {"a": 4.743, "b": 3.726, "c": 8.347}, "sites": [["La", "2e", 0.25, 0, 0.2316], ["Ag", "2f", 0.25, 0.5, 0.579], ["Au", "2f", 0.25, 0.5, 0.9092]], "relaxed_in": "r²SCAN", "starting_structure": "a calculated one from the Open Quantum Materials Database"}, "values": {"unscreened_plasma_energy_of_free_electrons_eV": 4.23, "least_unscreened_plasma_energy_over_polarisations_eV": 3.77, "polarisation_of_plasmon_and_onset": "along a", "lowest_plasmon_eV": 11.04, "interband_onset_eV": null, "reflectance_percent": {"450 nm": 49, "550 nm": 53, "633 nm": 63, "650 nm": 66}, "permittivity_at_633_nm": {"ε1": -7.4, "ε2": 8.2}, "interband_ε2": {"0.5 eV": 68, "0.75 eV": 47, "1 eV": 39, "1.25 eV": 31, "1.5 eV": 18, "2 eV": 7.9, "3 eV": 5.0, "5 eV": 6.2}, "plasmonic_quality_−ε1/ε2_at_633_nm": 0.91, "colour_CIELAB": {"L*": 79, "a*": 2, "b*": 7, "C*": 7}, "sunlight_absorbed_by_an_opaque_piece_percent": 35, "daylight_through_a_10_nm_film_percent": 43, "width_of_hyperbolic_range_eV": 0.0, "absorption_of_a_small_sphere_in_water_um2_per_um3": {"400 to 700 nm": 34, "700 to 1350 nm": 4.3}, "mean_interband_ε2_from_800_to_2500_nm": 39}, "ground_state": {"method": "r²SCAN", "program": "dft", "energy_above_hull_meV_per_atom": 20, "magnetic_order": "none"}, "notes_on_the_results": {"notes": ["The free electrons' plasma energy is 4.23 eV (4.6 along a, 3.8 along b and 4.2 along c). The plasmon is given for light polarised along a, where the crystal conducts best. That polarisation's ε₁ first rises through zero at 3.10 eV, but with an ε₂ of 4.3 that is too damped to count as a plasmon. With such a loss a zero counts only if its width is under a fifth of its energy, and this one's width is 1.29 eV. The lowest zero that is sharp, or has little loss, is the plasmon at 11.04 eV.", "Up to 8 eV, the mean ε₂ of the transitions between bands has a local peak of 7.1 at 5.8 eV. For light polarised along a, the ε₂ of the transitions between bands is already over 1 at 0.3 eV, the lowest energy that is looked at, so no onset is given. A clear window, in which it stays under 1 just above the plasmon, is looked for only where the plasmon lies under 5 eV.", "At 633 nm, by axis, ε is −9.2 + 8.0i along a, −5.0 + 8.6i along b and −8.0 + 7.8i along c. Depending on the polarisation, it reflects 69% along a, 55% along b and 66% along c, a contrast of 14 points.", "Between 0.5 and 5 eV, a small sphere of it in water absorbs with its most prominent peak at 2.84 eV, where its cross-section for each volume is 57 μm² per μm³ and ε is −2.5 + 4.2i for the polarisation that absorbs most. The sphere's plasmon needs ε₁ near −3.5 and a small ε₂.", "From 5.24 eV to 5.81 eV, ε₁ is negative for one polarisation and positive for another, and that is the widest of several such stretches. But to count as hyperbolic it has to be larger in size than ε₂ in both, and no such range is 0.05 eV wide. Within that stretch it comes nearest at 5.56 eV, where ε is 0.64 + 6.8i along a, −1.2 + 6.2i along b and 1.4 + 7.6i along c.", "The remaining notes are on the crystal's structure and ground state.", "The crystal lies 20 meV per atom above another structure of this formula, one from our own calculations in space group P-62m."]}, "run_times": {"this_property": ["r²SCAN single point with independent-particle optics (6 atoms, 392 k-points, 196-point k-mesh for the optics, 118 bands, k·p interpolation between the k-points): 92 s on 4 vCPUs (AMD EPYC)."]}}